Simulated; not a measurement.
{"formula": "CoB", "space_group": "I4_1/amd", "property": "electric field gradients and quadrupole couplings", "method": {"name": "r²SCAN", "program": "dft", "known_error": "In our tests on 74 crystals, none a known magnet or with a U, 83 quadrupole couplings lay typically 10% from the measured ones, but small ones can be far off, and in four salts with nearly degenerate d orbitals Fe's Mössbauer splittings were mostly 1.6 to 3 times too large."}, "notes": ["The gradients are for atoms at rest. Vzz is the tensor's principal value of largest size. A coupling is the size of eQVzz/h, for the isotope's tabulated quadrupole moment Q (Stone, IAEA, INDC(NDS)-0833, 2021).", "The gradients are those of the magnetic state, whose order, uneven filling of the orbitals or slight distortion can give a site a gradient or an asymmetry that the structure's symmetry forbids. Where it makes a site's atoms differ, the largest is given. An NQR line leaves out the hyperfine field of that order, which would split it.", "The remaining notes are on the crystal's structure and ground state.", "r²SCAN puts the magnetic metals Cr, Fe and Co too low in energy beside many of their compounds, so one that has been made can seem unstable, most of all where that element is among its competing phases."], "caution": "Some of these results are doubtful; see the notes after them.", "values": {"sites": {"Co": {"Vzz_1e21_V_per_m2": -0.58, "asymmetry": 0.92, "isotope": "59Co", "quadrupole_coupling_size_MHz": 5.92, "highest_NQR_line_MHz": 1.15}, "B": {"Vzz_1e21_V_per_m2": -0.09, "asymmetry": 0.6, "Vzz_axis": "along c", "isotope": "11B", "quadrupole_coupling_size_MHz": 0.092, "highest_NQR_line_MHz": 0.049}}}, "structure": {"origin_choice": 2, "cell": {"a": 2.933, "c": 14.265}, "sites": [["Co", "8e", 0, 0.25, 0.0698], ["B", "8e", 0, 0.25, 0.2135]], "relaxed_in": "r²SCAN", "starting_structure": "a guess, made by putting other elements into another crystal's structure, and relaxing or resizing it with learned potentials"}, "ground_state": {"method": "r²SCAN", "program": "dft", "energy_above_hull_meV_per_atom": 36, "magnetic_order": "ferromagnetic", "kind_of_order_is_decided_in_this_method": false}, "notes_on_the_results": {"notes": ["By Löwdin's projections, B's p orbital along the axis of Vzz holds 0.94 electrons, and the two across it 0.90 each on average. These counts move charge from anions to cations, so they compare only between sites with like neighbours, and to about 0.03 electron. In our tests an imbalance of under 0.2 electron followed the gradient poorly.", "At Co, a coarser mesh of k-points may change the gradient by up to a quarter, or by 0.04 × 10²¹ V/m² where it is small.", "Where the asymmetry is near 1, Vzz's sign and axis say little.", "The remaining notes are on the crystal's structure and ground state.", "The crystal lies 36 meV per atom above another structure of this formula, a measured one (COD 9008945) in space group Pnma.", "The magnetic order is undecided, since the lowest states are too close to rank with confidence. DFT often gives a metal weak moments that the real one lacks, so this one's may not be real."]}, "run_times": {"this_property": ["r²SCAN single point with electric field gradients, 2 runs (8 atoms, spin-polarised): 23 s (3,125 k-points) and 39 s (6,400 k-points) on 16 vCPUs (AMD EPYC).", "r²SCAN single point (8 atoms, 1,600 k-points, spin-polarised): 42 s on 4 vCPUs (AMD EPYC).", "Together these used 19 vCPU-minutes."]}}